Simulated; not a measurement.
{"what": "The least recoil energy that knocks Zn off a surface, as in sputtering and in the ion step of plasma atomic layer etching", "surface": "fluorinated wurtzite ZnO(0001), with 5.6 bridging F per nm²", "kick": "It's given to the Zn atom, along the outward normal.", "series": "Other records change the material, its ending, the modifier, its coverage, the kicked atoms or the angle.", "method": "Born–Oppenheimer molecular dynamics in plane-wave PAW DFT, with r²SCAN in VASP, a cutoff of 400 eV and no dipole correction. It has Γ alone, Gaussian smearing of 0.08 eV, whose free energy it follows, and the PAW files F, H, O and Zn.", "search": "The kicked atoms are given one common velocity, and the rest start still, at 0 K. Velocity Verlet moves them on VASP's forces, with no thermostat and a time step that keeps each move under about 0.1 Å. As bonds stretch, the electrons are solved again from spin-polarised starts, and a lower state is taken. A trial near the threshold then goes back to about where that state became the lower. The energy that it still gains is added to the outward motion of the kicked atoms and their ligands. A trial ends once the leading atom has turned back, or has come clear, with whatever it carries, by 2.5 Å more than the covalent radii's sum and at least 4 Å, or by 0.8 Å less once it's over the whole slab and pulled by under 0.2 eV/Å. One that does neither in 1.6 ps or 700 steps, or that nears the slab's next image, counts as not leaving. One that is clear counts as leaving if it has energy to spare. That is its kinetic energy along the normal, less the binding that remains and the numerical drift of the total energy, of which a hot molecule, or one with atoms that weren't kicked, is charged only its rise's share. The binding comes from the slab and the fragment calculated apart, each neutral and as it stands. Kicks are tried until one that takes it off and one that doesn't lie within 6%. That assumes that a stronger kick never does less, which can fail where the atom runs into others or can take them with it. Where that seemed likely, a weaker kick was tried too.", "limits": "This is one site and one direction, and counts only the first flight. What leaves is taken to be neutral, and the electrons stay in their lowest state that was found. Their total spin is free to change, which a real flight may be too quick for, and would then cost more. There are no vibrations, which would spread the threshold, and no spin–orbit coupling, which would lower it for a heavy open-shell atom. It isn't the ion energy at which sputtering begins, since an ion passes on only part of its energy, and that has to be turned outwards.", "check_against_measurements": "Three thresholds in r²SCAN were checked against electron-beam damage. A threshold's largest part is the energy to free an atom, which was checked by 24 elements' cohesive energies, without zero-point or spin–orbit terms. In r²SCAN those are a mean of 0.36 eV (6%) off, and the differences between elements 0.51 eV (25%), of which 94% have the right sign. The three thresholds meet the marks that were set beforehand, and those differences miss theirs, of 20%. Neither check has a surface of this sort, so it's unchecked.", "slab": "Zn₄₈F₆H₆O₄₈, over 108 Å². The slab was cut from the bulk crystal, with 4 bilayers, of which the lowest 2 are held. It has one F for every two top Zn, at places that were sought with the learned potential PET-MAD and ranked in r²SCAN+rVV10. Its back has H on half of the O, which fills its bands. The slab is undoped, so the field of the crystal's spontaneous polarisation isn't screened by carriers. Its lattice is r²SCAN+rVV10's, from our DFT code. Its free atoms were relaxed in r²SCAN in VASP, to a largest force of 0.03 eV/Å.", "threshold_in_r²SCAN": {"eV": 5.68, "between_eV": [5.428, 5.727], "found": "where the spare energy vanishes, by interpolation", "the_Zn_leaves_just_above_it_as": "ZnF₂"}, "the_kicked_atoms": {"about": "In r²SCAN, before the kick. Bonds are judged by distance, up to 1.25 times the covalent radii's sum, but none is counted between a compound's cations, and only one for an H on a non-metal. Bader's charges scatter by about 0.1 e between like atoms.", "kicked_mass_Da": 65.4, "depth_of_the_Zn_under_the_highest_atom_Å": 1.1, "bonds_to_the_rest_Å": {"Zn–O": [1.98, 2.04, 2.06], "Zn–F": [2.17, 2.19]}, "in_the_way": "Going straight, a kicked Zn would pass 1.87 Å from F 104. They're 2.17 Å apart at rest, and their covalent radii sum to 1.79. That atom is carried off too.", "Bader_charges_e": {"the_kicked_Zn": 1.36, "mean_of_the_atoms_that_hold_it": {"F": -0.78, "O": -1.25}}, "the_slab's_gap_on_these_k_points_eV": 1.64}, "frozen_removal_energy": {"about": "The energy to take the kicked atoms far away with every atom frozen, theirs and the slab's, as single points on the r²SCAN structure. The slab and the free atoms are each neutral, and each the lowest that a few starting spins led to. The other methods start from r²SCAN's electronic states, and only rVV10 has long-range dispersion. Nothing relaxes, so it's more than a desorption energy.", "eV": {"r²SCAN": 8.28, "r²SCAN+rVV10": 8.51, "PBEsol": 7.77, "RPBE": 6.3, "HSE06": 8.63}, "the_methods": "agree that it costs energy", "spread_eV": 2.33, "spread_%_of_r²SCAN's": 28.2, "moments_in_r²SCAN_μB": {"free Zn": 0, "the slab that is left": 2.0}}, "trials_in_r²SCAN": [{"kick_eV": 5.428, "outcome": "ZnF₂ comes clear, but would fall back", "after_fs": 246, "steps_calculated": 85, "highest_rise_Å": 3.24, "binding_that_remains_eV": 0.22, "spare_eV": -0.27, "drift_of_the_total_energy_%_of_the_kick": 3.9}, {"kick_eV": 5.727, "outcome": "ZnF₂ leaves", "after_fs": 177, "steps_calculated": 62, "highest_rise_Å": 3.05, "kinetic_energy_along_the_normal_eV": 0.34, "binding_that_remains_eV": 0.2, "spare_eV": 0.05, "drift_of_the_total_energy_%_of_the_kick": 2.6}, {"kick_eV": 5.965, "outcome": "ZnF₂ leaves", "after_fs": 179, "steps_calculated": 63, "highest_rise_Å": 3.25, "kinetic_energy_along_the_normal_eV": 0.51, "binding_that_remains_eV": 0.12, "spare_eV": 0.31, "drift_of_the_total_energy_%_of_the_kick": 2.4}, {"kick_eV": 7.243, "outcome": "ZnF₂ leaves", "after_fs": 135, "steps_calculated": 50, "highest_rise_Å": 3.35, "kinetic_energy_along_the_normal_eV": 1.68, "binding_that_remains_eV": 0.13, "spare_eV": 1.46, "drift_of_the_total_energy_%_of_the_kick": 1.8}, {"kick_eV": 11.89, "outcome": "ZnF₂ leaves", "after_fs": 94, "steps_calculated": 45, "highest_rise_Å": 3.96, "kinetic_energy_along_the_normal_eV": 5.03, "binding_that_remains_eV": 0.11, "spare_eV": 4.83, "gained_by_changes_of_spin_state_eV": 0.02, "drift_of_the_total_energy_%_of_the_kick": 0.8}], "the_slowest_flight_that_left": {"about": "In r²SCAN, after the kick of 5.727 eV. The rise, the kinetic energy and the pull are along the normal, for the centre of mass of the kicked atoms with any ligands that hung on them, less any that have broken away. Their moment is that within the PAW spheres, which hold only part of it.", "columns": ["fs", "rise_Å", "kinetic_energy_eV", "the_cell's_potential_energy_eV", "pull_back_eV_per_Å", "moment_μB"], "rows": [[14.23, 0.57, 4.9, 0.82, 2.69, 0.0], [26.84, 1.01, 3.47, 1.97, 3.29, 0.0], [44.58, 1.5, 1.89, 3.12, 2.92, 0.0], [71.58, 2.0, 0.68, 3.82, 1.51, 0.0], [119.58, 2.52, 0.29, 4.01, -0.07, 0.0], [173.58, 3.02, 0.35, 5.02, -0.38, 0.0]], "hardest_pull_eV_per_Å": 3.38, "at_a_rise_of_Å": 0.84, "as_ZnF₂_comes_clear": {"angle_from_the_normal_deg": 12, "kinetic_energy_of_its_sideways_motion_eV": 0.01, "kinetic_energy_of_its_rotation_and_vibration_eV": 0.09, "kinetic_energy_of_the_slab_eV": 0.41, "largest_move_of_an_atom_of_the_slab_Å": 0.44}}, "least_energy_of_a_particle_that_could_give_the_kick": {"about": "By the kinematics of one elastic head-on collision, from the r²SCAN threshold. They hold only for one direct hit from behind the atom, as by an electron that has crossed a thin foil, and aren't thresholds for a plasma's ions.", "an_ion_eV": {"He": 26.1, "Ne": 7.88, "Ar": 6.03, "Kr": 5.77, "Xe": 6.4}, "an_electron_keV": 148.0}, "tests_of_the_method": {"The frozen removal energy in r²SCAN on a shifted 2×2 mesh": {"eV": 8.41, "difference_eV": 0.13, "difference_%": 1.6}}, "structure": {"about": "In Å, with atoms counted from 0.", "cell": [[11.174, 0.0, 0.0], [-5.587, 9.677, 0.0], [0.0, 0.0, 24.6]], "symbols": ["H", "H", "H", "H", "H", "H", "O", "O", "O", "O", "O", "O", "O", "O", "O", "O", "O", "O", "Zn", "Zn", "Zn", "Zn", "Zn", "Zn", "Zn", "Zn", "Zn", "Zn", "Zn", "Zn", "O", "O", "O", "O", "O", "O", "O", "O", "O", "O", "O", "O", "Zn", "Zn", "Zn", "Zn", "Zn", "Zn", "Zn", "Zn", "Zn", "Zn", "Zn", "Zn", "O", "O", "O", "O", "O", "O", "O", "O", "O", "O", "O", "O", "Zn", "Zn", "Zn", "Zn", "Zn", "Zn", "Zn", "Zn", "Zn", "Zn", "Zn", "Zn", "O", "O", "O", "O", "O", "O", "O", "O", "O", "O", "O", "O", "Zn", "Zn", "Zn", "Zn", "Zn", "Zn", "Zn", "Zn", "Zn", "Zn", "Zn", "Zn", "F", "F", "F", "F", "F", "F"], "positions": [[0.863, 1.576, 2.0], [0.863, 8.027, 2.0], [6.45, 4.802, 2.0], [0.863, 4.802, 2.0], [6.45, 1.576, 2.0], [6.45, 8.027, 2.0], [0.86, 1.577, 2.964], [0.86, 8.028, 2.964], [6.447, 4.803, 2.964], [0.86, 4.803, 2.964], [6.447, 1.577, 2.964], [6.447, 8.029, 2.964], [-1.915, 9.648, 2.997], [3.672, 6.423, 2.997], [9.259, 3.197, 2.997], [3.672, 3.197, 2.997], [3.672, 9.648, 2.997], [-1.915, 6.423, 2.997], [-3.688, 9.642, 3.626], [1.898, 6.416, 3.626], [7.486, 3.19, 3.626], [1.898, 3.19, 3.626], [1.898, 9.642, 3.626], [-3.688, 6.416, 3.626], [-1.112, 8.036, 3.592], [4.475, 4.81, 3.592], [10.062, 1.585, 3.592], [4.475, 1.585, 3.592], [4.475, 8.036, 3.592], [-1.112, 4.81, 3.592], [-3.836, 9.63, 5.559], [1.752, 6.405, 5.559], [7.339, 3.179, 5.559], [1.752, 3.179, 5.559], [1.752, 9.63, 5.559], [7.339, 6.405, 5.559], [-0.981, 8.038, 5.586], [4.606, 4.812, 5.586], [10.193, 1.587, 5.586], [4.606, 1.587, 5.586], [4.606, 8.038, 5.586], [-0.981, 4.812, 5.586], [0.864, 1.565, 6.272], [0.864, 8.016, 6.272], [6.451, 4.79, 6.272], [0.864, 4.791, 6.272], [6.451, 1.565, 6.272], [6.451, 8.016, 6.272], [-1.949, 9.651, 6.166], [3.638, 6.425, 6.166], [9.225, 3.2, 6.166], [3.638, 3.2, 6.166], [3.638, 9.651, 6.166], [-1.949, 6.425, 6.166], [0.881, 1.574, 8.239], [0.895, 8.028, 8.236], [6.467, 4.804, 8.24], [0.88, 4.804, 8.24], [6.468, 1.574, 8.239], [6.483, 8.028, 8.236], [-2.001, 9.641, 8.141], [3.584, 6.42, 8.141], [9.164, 3.194, 8.139], [3.577, 3.194, 8.139], [3.587, 9.64, 8.141], [-2.004, 6.42, 8.141], [-3.806, 9.641, 8.973], [1.777, 6.415, 8.97], [7.359, 3.189, 8.962], [1.772, 3.189, 8.962], [1.782, 9.641, 8.971], [7.364, 6.415, 8.971], [-1.012, 8.028, 8.69], [4.55, 4.806, 8.698], [10.136, 1.583, 8.696], [4.55, 1.583, 8.696], [4.576, 8.027, 8.691], [-1.037, 4.806, 8.698], [-3.786, 9.645, 10.989], [1.804, 6.41, 10.989], [7.378, 3.189, 10.983], [1.791, 3.19, 10.982], [1.8, 9.644, 10.987], [7.391, 6.41, 10.991], [-1.039, 8.028, 10.628], [4.538, 4.799, 10.634], [10.121, 1.581, 10.632], [4.533, 1.583, 10.632], [4.55, 8.027, 10.627], [-1.05, 4.797, 10.635], [0.681, 1.59, 11.584], [0.699, 8.024, 11.577], [6.276, 4.794, 11.582], [0.69, 4.794, 11.583], [6.267, 1.59, 11.583], [6.286, 8.024, 11.578], [-1.866, 9.641, 11.296], [3.724, 6.416, 11.3], [9.29, 3.188, 11.295], [3.703, 3.191, 11.296], [3.72, 9.639, 11.296], [-1.862, 6.416, 11.299], [-0.288, 9.645, 12.674], [5.298, 6.413, 12.681], [-0.29, 3.189, 12.681], [-0.287, 6.413, 12.679], [5.295, 3.193, 12.681], [5.297, 9.641, 12.675]], "held_atoms": [0, 1, 2, 3, 4, 5, 6, 7, 8, 9, 10, 11, 12, 13, 14, 15, 16, 17, 18, 19, 20, 21, 22, 23, 24, 25, 26, 27, 28, 29, 30, 31, 32, 33, 34, 35, 36, 37, 38, 39, 40, 41, 42, 43, 44, 45, 46, 47, 48, 49, 50, 51, 52, 53], "kicked_atoms": [90], "direction_of_the_kick": [0, 0, 1], "moves_of_over_0.2_Å_by_the_end_of_the_trial_at_5.727_eV": {"Zn 74": [0.14, 0.01, 0.33], "O 78": [0.1, -0.43, -0.03], "O 79": [0.12, 0.27, -0.07], "O 81": [0.1, 0.4, -0.02], "O 83": [0.11, -0.26, -0.08], "O 86": [0.0, 0.0, 0.3], "O 88": [0.08, 0.09, 0.21], "O 89": [0.1, -0.09, 0.19], "Zn 90": [-0.86, 0.02, 3.05], "Zn 93": [0.19, 0.31, 0.01], "Zn 95": [0.19, -0.3, -0.01], "Zn 100": [-0.15, 0.0, -0.17], "F 104": [0.8, 0.03, 2.21], "F 107": [0.88, 0.06, 2.27]}}, "run_times": ["r²SCAN relaxation in VASP (108 atoms): 697 s on 32 vCPUs (AMD EPYC).", "single point in VASP (r²SCAN), 9 runs (105 to 108 atoms): 79 to 794 s each on 32 vCPUs (AMD EPYC, Intel Xeon).", "single points of a free atom or molecule in VASP, in several spin states (r²SCAN), 6 runs (1 to 3 atoms): 25 to 82 s each on 16 vCPUs (AMD EPYC, Intel Xeon).", "a leg of a r²SCAN trajectory in VASP, 8 runs (108 atoms): 378 to 4,682 s each on 32 vCPUs (AMD EPYC, Intel Xeon).", "single points in VASP (r²SCAN, r²SCAN+rVV10, PBEsol, RPBE), 2 runs (107 to 108 atoms): 283 to 608 s each on 32 vCPUs (AMD EPYC).", "single points of a free atom or molecule in VASP, in several spin states (r²SCAN, r²SCAN+rVV10, PBEsol, RPBE) (1 atoms): 69 s on 16 vCPUs (AMD EPYC).", "r²SCAN single point in VASP, with Bader's charges by critic2 (108 atoms): 112 s on 32 vCPUs (AMD EPYC).", "single points in VASP (r²SCAN, HSE06), 2 runs (107 to 108 atoms): 822 to 2,966 s each on 32 vCPUs (AMD EPYC).", "single points of a free atom or molecule in VASP, in several spin states (r²SCAN, HSE06) (1 atoms): 53 s on 16 vCPUs (AMD EPYC)."]}